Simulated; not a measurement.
{"formula": "AgCd2GaSe4", "space_group": "Pmn2_1", "property": "Pockels effect", "method": {"name": "r²SCAN perturbation theory for χ⁽²⁾, the Raman tensors and the Born charges, and r²SCAN+rVV10 finite displacements for the vibrations at Γ, in a clamped cell at 0 K and at low optical frequency", "program": "The DFT code, with our own scripts for combining those by Veithen, Gonze and Ghosez's formula", "known_error": "In our tests on three crystals whose gaps in r²SCAN are under 1.5 eV, CdSe's r was 0.9 times the measured one, GaAs's 1.4 times, and CuCl's had the wrong sign."}, "notes": ["r is in Voigt's notation, with x, y and z along a, b and c. Symmetry gives the entries that aren't listed, and all change sign in the inverted crystal.", "Each largest value is over all polarisations of the light and directions of the field. The field's sense, which isn't given, is the one that makes r positive, and its parts' signs follow that.", "A field E changes the refractive index n by −n³rE/2.", "The remaining notes are on the crystal's structure and ground state.", "r²SCAN+rVV10 puts Cu's and Ag's filled d levels too high, so such a compound's gap is typically 0.6 to 1.1 eV too narrow, and can close."], "structure": {"cell": {"a": 8.481, "b": 7.217, "c": 6.912}, "sites": [["Ag", "2a", 0, 0.1579, 0], ["Cd", "4b", 0.2466, 0.3252, 0.495], ["Ga", "2a", 0, 0.8228, 0.4997], ["Se", "2a", 0, 0.1367, 0.6183], ["Se", "2a", 0, 0.822, 0.1513], ["Se", "4b", 0.2369, 0.6744, 0.6128]], "relaxed_in": "r²SCAN+rVV10", "starting_structure": "a calculated one from the Open Quantum Materials Database"}, "values": {"largest_r_pm_per_V": 4.03, "largest_n3r_pm_per_V": 73.6, "largest_n3r_over_the_permittivity_along_the_field_pm_per_V": 7.28, "of_the_largest_r": {"light_polarised": "along c", "field": "along c", "electrons_part_pm_per_V": 2.88, "ions_part_pm_per_V": 1.15, "clamped_permittivity_along_the_field": 10.1, "vibrations_that_give_most": [{"frequency_cm-1": 129, "part_pm_per_V": 0.73, "kinetic_energy": "34% on Cd, 28% on Ag, 24% on Se and 14% on Ga"}, {"frequency_cm-1": 176, "part_pm_per_V": 0.49, "kinetic_energy": "63% on Se and 24% on Cd"}]}, "r_pm_per_V": {"r33": 4.03, "r23": -1.97, "r13": -1.89, "r51": -1.84, "r42": -1.75}, "electrons_parts_pm_per_V": {"r33": 2.88, "r23": -1.31, "r13": -1.31, "r51": -1.29, "r42": -1.29}, "ions_parts_pm_per_V": {"r33": 1.15, "r23": -0.66, "r13": -0.58, "r51": -0.55, "r42": -0.46}, "refractive_indices_for_light_polarised": {"along a": 2.612, "along b": 2.611, "along c": 2.633}}, "ground_state": {"method": "r²SCAN+rVV10", "program": "dft", "energy_above_hull_meV_per_atom": 2, "magnetic_order": "none"}, "notes_on_the_results": {"notes": ["The electrons' response keeps r²SCAN's own gap, which is about 1.0 eV on its k-mesh, though a mesh can miss the band edges. The cell is clamped, as above its acoustic resonances, so the part that a piezoelectric strain adds is left out.", "The product n³r is largest for about the same light and field as r.", "The ratio of n³r to the clamped permittivity along the field is largest for about the same light and field as r."]}, "run_times": {"this_property": ["r²SCAN DFPT Raman tensors and χ⁽²⁾ with their ground state (16 atoms, 48 k-points, 180-point k-mesh for the density and further k-points of its own for the field's response): 43 min on 16 vCPUs (Intel Xeon).", "r²SCAN+rVV10 finite-difference Γ-point phonons with their ground state (16 atoms, 72 k-points): 8.9 min on 16 vCPUs (Intel Xeon).", "r²SCAN DFPT permittivity and Born charges with their ground state (16 atoms, 72 k-points, further k-points of its own for the field's response): 3.8 min on 16 vCPUs (Intel Xeon).", "Together these used 15 vCPU-hours."]}}